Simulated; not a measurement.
{"formula": "BaAuZn2Ga", "space_group": "Imm2", "property": "Mössbauer parameters", "of": {"nucleus": "197Au"}, "method": {"name": "r²SCAN", "program": "dft", "known_error": "Those of linear gold(I) were 11 to 38% too small, and those of square-planar gold(III) up to 1.9 mm/s off, most of all where the measured one is near zero."}, "notes": ["Spin–orbit coupling is left out, which can move the gradients at and beside Au. In our tests it moved some heavy elements' by next to nothing, and Bi's in Bi₂Se₃ by over half.", "The line was fitted to shifts from −1.47 to +2.45 mm/s, so one outside that range may be further off."], "structure": {"cell": {"a": 4.677, "b": 4.718, "c": 10.167}, "sites": [["Ba", "2a", 0, 0, 0], ["Au", "2b", 0, 0.5, 0.2544], ["Zn", "2a", 0, 0, 0.63], ["Zn", "2b", 0, 0.5, 0.7519], ["Ga", "2a", 0, 0, 0.3692]], "relaxed_in": "r²SCAN", "starting_structure": "a calculated one from the Alexandria database"}, "values": {"sites": {"Au": {"isomer_shift_mm_per_s": null, "quadrupole_splitting_mm_per_s": 3.13, "Vzz_1e21_V_per_m2": 28.5, "asymmetry": 0.47, "Vzz_axis": "along c"}}}, "ground_state": {"method": "r²SCAN", "program": "dft", "energy_above_hull_meV_per_atom": 81, "magnetic_order": "none"}, "notes_on_the_results": {"notes": ["The parameters are for atoms at rest. Velocities are for the γ ray of 77.3 keV. The splitting has the sign of eQVzz, for the ground level's tabulated quadrupole moment Q of +547 mb (Stone, IAEA, INDC(NDS)-0833, 2021).", "At Au the isomer shift comes out as +4.40 mm/s.", "By Löwdin's projections in the DFT code, Au's d orbitals hold 9.70 electrons, and dxy + dx²−y² − (dxz + dyz)/2 − dz² is −0.01, with z along the axis of Vzz. These counts move charge from anions to cations, so they compare only between sites with like neighbours, and to about 0.03 electron. A positive imbalance makes Vzz more positive, but uneven p orbitals, which aren't counted, often outweigh it.", "The isomer shift is against a source in Pt, from the density at the nucleus by a straight line that is fitted to the measured shifts of 12 sites. It misses those by nearly a fifth of their range, so the shift isn't given as a value."]}, "run_times": {"this_property": ["r²SCAN single point with electric field gradients (5 atoms, 3,888 k-points): 75 s on 4 vCPUs (Intel Xeon).", "r²SCAN single point with electric field gradients on a coarser k-mesh as a check (5 atoms, 2,000 k-points): 68 s on 4 vCPUs (Intel Xeon).", "r²SCAN single point (5 atoms, 864 k-points): 62 s on 4 vCPUs (Intel Xeon).", "Together these used 14 vCPU-minutes."]}}